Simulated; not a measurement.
{"formula": "SrCa3", "space_group": "P6_3/mmc", "property": "a calculation that gave no result", "of": {"calculation": "the spins' linear response", "settings": {"transition": "Néel", "functional": "r2SCAN"}}, "method": {"name": "the spins' linear response, for the crystal as relaxed in r²SCAN", "program": "dft"}, "caution": "The crystal's structure or ground state is in some doubt; see the notes after the results.", "structure": {"cell": {"a": 8.085, "c": 6.601}, "sites": [["Sr", "2c", "1/3", "2/3", 0.25], ["Ca", "6h", 0.836, 0.672, 0.25]], "relaxed_in": "r²SCAN", "starting_structure": "a calculated one from the Materials Project"}, "notes_on_the_results": {"notes": ["The calculation in r²SCAN gave no ordering temperature. The response couldn't be completed, as happens where a moment dies on the finer mesh or the state is unstable, so there are no values.", "The remaining notes are on the crystal's structure and ground state.", "Only some starts reach its moments, and DFT often gives such a metal moments that the real one lacks, so this one's may not be real."]}, "run_times": {"this_calculation": ["r²SCAN single point (8 atoms, 4×4×4 k-mesh, spin-polarised, light settings): 33 s on 4 vCPUs (AMD EPYC).", "r²SCAN single point with exchange couplings, stopped by an error (8 atoms, 288 k-points, spin-polarised): 1.7 min on 16 vCPUs (AMD EPYC).", "Together these used 29 vCPU-minutes."], "relaxation_and_ground_state": ["r²SCAN single point, 8 runs (8 atoms): from 7 s (150 k-points, light settings) to 62 s (150 k-points, spin-polarised, light settings) on 4 vCPUs (AMD EPYC), summing to 3.8 min.", "r²SCAN single point, 2 runs (16 atoms, 108 k-points, spin-polarised, light settings): 37 to 38 s each on 16 vCPUs (AMD EPYC).", "r²SCAN relaxation, 3 runs (8 atoms): from 15 s (288 k-points, 5 steps) to 57 s (288 k-points, spin-polarised, 4 steps) on 16 vCPUs (AMD EPYC), summing to 91 s.", "r²SCAN single point with band energies (8 atoms, 288 k-points, bands at 68 k-points, spin-polarised): 53 s on 16 vCPUs (AMD EPYC).", "Together these used 73 vCPU-minutes."]}}